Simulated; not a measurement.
{"formula": "Bi12SnO20", "space_group": "I23", "property": "dielectric response", "method": {"name": "r²SCAN perturbation theory, at 0 K", "program": "dft", "known_error": "In our tests of r²SCAN on salts of Pb or Bi, without spin–orbit coupling, the static permittivity was typically 17% from the measured one and up to 68% (12 crystals), and no electronic permittivity under 10 was compared with a measurement."}, "notes": ["The indices and the reflectance, at normal incidence, hold well below the gap and above the vibrations, and the polarisability is by Clausius and Mossotti's relation.", "Tensors have x along a and y in the plane of a and b, and a Born tensor is that of the atom at its site's listed position, with a row for each direction of the field. An element's sites are numbered in the structure's order.", "The listed frequencies are harmonic, at Γ and transverse, with each degenerate set given once. Stability away from Γ wasn't calculated.", "The static permittivity is for a cell that keeps its shape, so it leaves out any part from a piezoelectric strain.", "The remaining notes are on the crystal's structure and ground state.", "With spin–orbit coupling a gap in r²SCAN is usually too narrow, so it needn't be nearer the real one than the gap without."], "caution": "Some of these results are doubtful; see the notes after them.", "values": {"static_permittivity": 39.4, "electronic_permittivity": 5.72, "ionic_permittivity": 33.7, "refractive_index": 2.39, "principal_refractive_indices": [2.392, 2.392, 2.392], "birefringence": 0.0, "reflectance_below_the_gap": 0.168, "electronic_polarisability_Å3_per_formula_unit": 78.8, "static_permittivity_tensor": [[39.4, 0, 0], [0, 39.4, 0], [0, 0, 39.4]], "electronic_permittivity_tensor": [[5.72, 0, 0], [0, 5.72, 0], [0, 0, 5.72]], "born_charges_e": [{"site": "Bi", "mean": 4.28, "tensor": [[4.36, -0.07, 0.08], [-0.01, 3.4, 0.28], [0.05, 0.65, 5.08]]}, {"site": "Sn", "mean": 3.52}, {"site": "O1", "mean": -2.86, "tensor": [[-2.86, 0.66, 0.9], [0.9, -2.86, 0.66], [0.66, 0.9, -2.86]]}, {"site": "O2", "mean": -2.69, "tensor": [[-2.69, 0.01, 0.2], [0.2, -2.69, 0.01], [0.01, 0.2, -2.69]]}, {"site": "O3", "mean": -2.72, "tensor": [[-3.01, -0.89, 0.17], [-0.41, -3.63, 0.14], [0.08, 0.11, -1.53]]}], "infrared_active_frequencies_cm-1": [46, 49, 54, 87, 96, 102, 107, 112, 129, 169, 180, 207, 219, 246, 279, 311, 350, 369, 451, 480, 523, 563, 588, 627], "permittivity_that_each_adds": [5.93, 3.44, 0.09, 0.15, 1.43, 0.39, 7.09, 3.01, 0.36, 0.18, 2.11, 0.17, 5.96, 0.1, 0.67, 0.96, 0.11, 0.0, 0.78, 0.0, 0.49, 0.01, 0.21, 0.01], "other_optical_frequencies_cm-1": [63, 66, 84, 87, 127, 143, 166, 204, 252, 279, 317, 354, 442, 548, 626, 642], "highest_polar_longitudinal_frequency_cm-1": 634}, "structure": {"cell": {"a": 10.26}, "sites": [["Bi", "24f", 0.0153, 0.1767, 0.3198], ["Sn", "2a", 0, 0, 0], ["O", "8c", 0.1888, 0.1888, 0.1888], ["O", "8c", 0.3894, 0.3894, 0.3894], ["O", "24f", 0.0119, 0.3661, 0.7455]], "relaxed_in": "r²SCAN", "starting_structure": "a calculated one from the Materials Cloud three-dimensional crystals database, as copied in the data set Massive Atomic Diversity"}, "ground_state": {"method": "r²SCAN", "program": "dft", "energy_above_hull_meV_per_atom": 16, "magnetic_order": "none"}, "notes_on_the_results": {"notes": ["The k-mesh may be coarse for the vibrations. It wasn't refined further, since a small error in their forces would change the static permittivity by under 4%.", "Of the 33.7 that the ions add to the mean permittivity, 7.09 comes from the vibration at 107 cm⁻¹ (kinetic energy 54% Bi, 29% Sn and 17% O), 5.96 from that at 219 cm⁻¹ (86% O) and 5.93 from that at 46 cm⁻¹ (93% Bi). The polar vibrations' mean frequency, weighted by what each adds and taken over inverse squares, is 78 cm⁻¹.", "The lowest optical vibration's kinetic energy is 93% Bi, and the highest one's 100% O.", "The remaining notes are on the crystal's structure and ground state.", "The ground state's band edges weren't searched for again with spin–orbit coupling, so its gap with that may be too wide.", "Without spin–orbit coupling, a wide gap in r²SCAN of an oxide of Bi is typically within about 10% of the measured edge of absorption."]}, "run_times": {"this_property": ["r²SCAN DFPT Γ-point phonons, permittivity and Born charges with their ground state (33 atoms, 3×3×3 k-mesh, 3×3×3 k-mesh for the density and further k-points of its own for the field's response): 2.4 min on 16 vCPUs (AMD EPYC)."]}}